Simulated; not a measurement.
{"formula": "Sr2GeSe3", "space_group": "C2/c", "property": "orbital make-up of the electronic states", "method": {"name": "r²SCAN+rVV10, with Löwdin's projections of the states", "program": "our DFT code", "known_error": "In our tests on 61 crystals, our DFT code and VASP agreed within 0.05 eV on a centre and 1 point on a share nine times in ten, but another choice of orbitals often changes a share by 10 to 60% of itself, and typically moves a centre by 0.1 eV, or by 0.3 for an early metal's d and 0.7 for a metal's p."}, "notes": ["Our DFT code projects the states on free atoms' orbitals, made orthogonal by Löwdin's method, and our own script averages over energy, so counts and shares are approximate.", "A shell's centre is the mean energy of the middle 80% of its filled states, over all its element's atoms, and its marks are the means around their 10% and 90% points. Its count includes its share of the bonds, so a formally empty shell has one too.", "Energies are from the valence-band top, and states are counted down to −17 eV. A shell may have gaps between its marks, so its centre is a mean and needn't be a level. Weight in a distant band can pull a mark far out, and the centre too.", "The shares of the highest filled and the lowest empty state are means over any states that are degenerate with them. Those within 0.3 eV can differ, since a flatter band nearby can outweigh that state.", "The rest of the states lies in shells that aren't named, such as most elements' outer s, or in no orbital, as between the atoms. Most metals' empty p shells aren't projected on, so their neighbours' counts and shares take in part of that weight.", "The empty d shell of Sr is projected on for the shares, and not for the counts.", "The d shell of Sr is wide enough to take in part of the neighbours' states, so its weight in the filled states can be too high.", "These states are calculated without spin–orbit coupling, which would split Se 4p.", "The remaining notes are on the crystal's structure and ground state.", "The gap in r²SCAN+rVV10 is typically 20 to 30% too narrow, by our tests."], "values": {"filled_shells": {"Ge 4s": {"electrons_per_atom": 1.9, "centre_eV": -6.15, "lower_mark_eV": -9.5, "upper_mark_eV": -0.2}, "Ge 4p": {"electrons_per_atom": 1.9, "centre_eV": null, "lower_mark_eV": null, "upper_mark_eV": -1.3}, "Se 4p": {"electrons_per_atom": 5.1, "centre_eV": -1.68, "lower_mark_eV": -3.5, "upper_mark_eV": -0.6}}, "shares_within_0.3_eV_of_the_valence_band_top_percent": {"Se 4p": 62, "Ge 4s": 19, "Sr 4d": 11, "Ge 4p": 4, "the rest": 3}, "shares_within_0.3_eV_of_the_conduction_band_bottom_percent": {"Ge 4p": 56, "Sr 4d": 15, "Se 4p": 12, "Ge 4s": 1, "the rest": 16}, "shares_of_the_highest_filled_state_percent": {"Se 4p": 71, "Ge 4s": 17, "Sr 4d": 8, "Ge 4p": 3, "the rest": 2}, "shares_of_the_lowest_empty_state_percent": {"Ge 4p": 65, "Se 4p": 11, "Sr 4d": 5, "the rest": 18}}, "structure": {"cell": {"a": 13.571, "b": 6.158, "c": 8.595, "beta": 108.47}, "sites": [["Sr", "8f", 0.1687, 0.0014, 0.0843], ["Ge", "4e", 0, 0.4674, 0.25], ["Se", "4e", 0, 0.0554, 0.25], ["Se", "8f", 0.1567, 0.499, 0.5785]], "relaxed_in": "r²SCAN+rVV10", "starting_structure": "a calculated one from the Alexandria database"}, "ground_state": {"method": "r²SCAN+rVV10", "program": "our DFT code", "energy_above_hull_meV_per_atom": 90, "magnetic_order": "none"}, "notes_on_the_results": {"notes": ["Part of Ge 4p lies far down, among the s bands, which pull its lower mark down to −10.4 eV, and can pull its centre too, which comes out at −3.21 eV, so neither is given as a value."]}, "run_times": {"this_property": ["Our DFT code, r²SCAN+rVV10 single point with density of states, 2 runs (12 atoms, 75 k-points, 700-point k-mesh for the density of states): 43 to 48 s each on 16 vCPUs (AMD EPYC).", "Of these, the runs added for the analysis of the shells (methods run: r²SCAN+rVV10) used 11 vCPU-minutes.", "Of these, the runs added for the analysis of the band edges (methods run: r²SCAN+rVV10) used 13 vCPU-minutes.", "A calculation may also rest on runs that weren't added for it."]}}